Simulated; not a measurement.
{"formula": "ScIrPdGa", "space_group": "I-4m2", "property": "Bader charges", "method": {"name": "r²SCAN, with Bader's analysis of the density", "program": "our DFT code", "known_error": "In our tests on over 100 crystals, our DFT code's and VASP's mean charges of an element differed by 0.01 e in the median, and by about 0.3 e at most, in perchlorates, where our DFT code's match a calculation with all the electrons."}, "notes": ["A Bader charge is not an oxidation state: in a salt it's usually smaller, and in an alloy it also counts how the atoms share the space.", "Our own script averages the atoms' charges, and gives any maximum of the density on a bond between two like atoms of a non-metal or metalloid to those atoms.", "Electrons between the atoms, as in an electride, count as an atom's unless the density has a maximum there.", "The values leave out spin–orbit coupling."], "values": {"mean_charges_e": {"Sc": 1.61, "Ir": -1.34, "Pd": -0.67, "Ga": 0.4}, "mean_basin_volumes_Å3": {"Sc": 9.4, "Ir": 21.7, "Pd": 17.6, "Ga": 12.9}}, "structure": {"cell": {"a": 4.188, "c": 7.033}, "sites": [["Sc", "2a", 0, 0, 0], ["Ir", "2c", 0, 0.5, 0.25], ["Pd", "2d", 0, 0.5, 0.75], ["Ga", "2b", 0, 0, 0.5]], "relaxed_in": "r²SCAN", "starting_structure": "a calculated one from the Alexandria database"}, "ground_state": {"method": "r²SCAN", "program": "our DFT code", "energy_above_hull_meV_per_atom": 21, "magnetic_order": "none"}, "run_times": {"this_property": ["Our DFT code, r²SCAN single point with Bader charges (4 atoms, 3,456 k-points): 25 s on 4 vCPUs (AMD EPYC)."]}}